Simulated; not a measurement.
{"formula": "Ti6IrPd", "space_group": "I4/mmm", "property": "optical response and colour of a metal", "method": {"name": "r²SCAN", "program": "dft", "known_error": "In our tests on 21 metals, its reflectance near 633 nm missed the measured one by 4 percentage points in the median, but by 19 to 28 in copper, TiN and AuAl₂, and in an earlier test by 38 in VN."}, "notes": ["The spectrum is that of independent particles, without local fields or spin–orbit coupling. The free electrons' damping isn't calculated, but taken as 0.1 eV. The transitions between bands are smeared by 0.1 eV, and their lifetimes, which would smooth peaks and dips, are left out.", "A reflectance is a flat surface's at normal incidence, and the colour is that of its mirror reflection in daylight. They and ε are means over polarisations. The film is free-standing and has that mean ε, and the sunlight is AM1.5G. The sphere is far smaller than the wavelength, and a value for a range is a mean over photon energy.", "The lowest plasmon is taken as the first energy at which ε₁ rises through zero with an ε₂ under 2, or under 5 if that zero is sharp. The strongest peak of energy loss can lie far higher. Over 8 eV ε₁ often grazes zero, so the plasmon can be many eV wide, and another zero could have counted. Its energy hasn't been tested against measurement."], "caution": "The crystal's structure or ground state is in some doubt; see the notes after the results.", "structure": {"cell": {"a": 4.378, "c": 13.344}, "sites": [["Ti", "4e", 0, 0, 0.2487], ["Ti", "8g", 0, 0.5, 0.1185], ["Ir", "2a", 0, 0, 0], ["Pd", "2b", 0, 0, 0.5]], "relaxed_in": "r²SCAN", "starting_structure": "a calculated one from the Alexandria database"}, "values": {"unscreened_plasma_energy_of_free_electrons_eV": 3.41, "least_unscreened_plasma_energy_over_polarisations_eV": 2.56, "polarisation_of_plasmon_and_onset": "across c", "lowest_plasmon_eV": 10.45, "interband_onset_eV": null, "reflectance_percent": {"450 nm": 49, "550 nm": 52, "633 nm": 58, "650 nm": 59}, "permittivity_at_633_nm": {"ε1": -3.9, "ε2": 21}, "interband_ε2": {"0.5 eV": 101, "0.75 eV": 47, "1 eV": 44, "1.25 eV": 37, "1.5 eV": 33, "2 eV": 20, "3 eV": 18, "5 eV": 9.7}, "plasmonic_quality_−ε1/ε2_at_633_nm": 0.19, "colour_CIELAB": {"L*": 78, "a*": 4, "b*": 4, "C*": 6}, "sunlight_absorbed_by_an_opaque_piece_percent": 39, "daylight_through_a_10_nm_film_percent": 25, "width_of_hyperbolic_range_eV": 0.0, "absorption_of_a_small_sphere_in_water_um2_per_um3": {"400 to 700 nm": 14, "700 to 1350 nm": 4.2}, "mean_interband_ε2_from_800_to_2500_nm": 47}, "ground_state": {"method": "r²SCAN", "program": "dft", "energy_above_hull_meV_per_atom": 55, "magnetic_order": "none"}, "notes_on_the_results": {"notes": ["The free electrons' plasma energy is 3.41 eV (3.8 across c and 2.6 along c). The plasmon is given for light polarised across c, where the crystal conducts best. That polarisation's ε₁ first rises through zero at 2.53 eV, but with an ε₂ of 15 that is too damped to count as a plasmon. The lowest zero that is sharp, or has little loss, is the plasmon at 10.45 eV.", "Up to 8 eV, the mean ε₂ of the transitions between bands has a local peak of 18 at 3.8 eV. For light polarised across c, the ε₂ of the transitions between bands is already over 1 at 0.3 eV, the lowest energy that is looked at, so no onset is given. A clear window, in which it stays under 1 just above the plasmon, is looked for only where the plasmon lies under 5 eV.", "At 633 nm, by axis, ε is −6.6 + 21i across c and 1.4 + 21i along c. Depending on the polarisation, it reflects 61% across c and 53% along c, a contrast of 8 points.", "The absorption of a small sphere of it in water has no strong, clear peak between 0.5 and 5 eV, but rises to 53 μm² per μm³ by 5 eV. The sphere's plasmon needs ε₁ near −3.5 and a small ε₂.", "From 1.18 eV to 2.53 eV, ε₁ is negative for one polarisation and positive for another, and that is the widest of several such stretches. But to count as hyperbolic it has to be larger in size than ε₂ in both, and no such range is 0.05 eV wide. Within that stretch it comes nearest at 2.27 eV, where ε is −2.9 + 16i across c and 3.2 + 18i along c.", "The remaining notes are on the crystal's structure and ground state.", "Another structure of this formula, one from OQMD in space group Pm-3, lies 54 meV per atom below the crystal."]}, "run_times": {"this_property": ["r²SCAN single point with independent-particle optics (8 atoms, 512 k-points, 134 bands, k·p interpolation between the k-points): 2.5 min on 4 vCPUs (Intel Xeon)."]}}